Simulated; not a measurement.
{"formula": "TlPuF4", "space_group": "P4/mmm", "property": "electric field gradients and quadrupole couplings", "method": {"name": "r²SCAN+U (U = 1 eV on Pu)", "program": "dft", "known_error": "In our tests on 74 crystals, none a known magnet or with a U, 83 quadrupole couplings lay typically 10% from the measured ones, but small ones can be far off, and in four salts with nearly degenerate d orbitals Fe's Mössbauer splittings were mostly 1.6 to 3 times too large."}, "notes": ["The gradients are for atoms at rest. Vzz is the tensor's principal value of largest size.", "Spin–orbit coupling is left out, which can move the gradients at and beside Tl and Pu. In our tests it moved some heavy elements' by next to nothing, and Bi's in Bi₂Se₃ by over half.", "We haven't compared a gradient at Tl with measurement, so the known error doesn't cover it.", "The remaining notes are on the crystal's structure and ground state.", "With spin–orbit coupling a gap in r²SCAN+U is usually too narrow, so it needn't be nearer the real one than the gap without.", "r²SCAN+U can choose the wrong magnetic order, or give one to a crystal that really has none."], "caution": "The crystal's structure or ground state is in some doubt; see the notes after the results.", "values": {"sites": {"Tl": {"Vzz_1e21_V_per_m2": -9.92, "asymmetry": 0.03}, "Pu": {"Vzz_1e21_V_per_m2": null}, "F": {"Vzz_1e21_V_per_m2": -2.93, "asymmetry": 0.8}}}, "structure": {"cell": {"a": 4.024, "c": 6.603}, "sites": [["Tl", "1a", 0, 0, 0], ["Pu", "1d", 0.5, 0.5, 0.5], ["F", "4i", 0, 0.5, 0.301]], "relaxed_in": "r²SCAN+U (U = 1 eV on Pu)", "starting_structure": "a calculated one, made by putting other elements into a structure from the Materials Project or the Crystallography Open Database and relaxing it with the learned potential PET-OMat"}, "ground_state": {"method": "r²SCAN+U", "program": "dft", "energy_above_hull_meV_per_atom": 32, "magnetic_order": "antiferromagnetic"}, "notes_on_the_results": {"notes": ["In 10²¹ V/m², Vzz comes out as +18.8 (asymmetry 0.54) at Pu. That isn't given as a value, since the f shell may be partly filled, and this calculation can't be relied on for which of its orbitals are filled.", "By Löwdin's projections, F's p orbital along the axis of Vzz holds 1.89 electrons, and the two across it 1.85 each on average. These counts move charge from anions to cations, so they compare only between sites with like neighbours, and to about 0.03 electron. In our tests an imbalance of under 0.2 electron followed the gradient poorly.", "The gradients are those of the magnetic state, whose order, uneven filling of the orbitals or slight distortion can give a site a gradient or an asymmetry that the structure's symmetry forbids. Where it makes a site's atoms differ, the largest is given. Vzz runs from −2.93 to −2.62 at F.", "The remaining notes are on the crystal's structure and ground state.", "The ground state's moments on plutonium are the spins alone, without the orbital moments that spin–orbit coupling brings. The real moments on plutonium, and their order, may be quite different, or they may vanish.", "An order of the f orbitals strains the crystal by up to 1.3% and shifts atoms by up to 0.05 Å, which is averaged out in the structure that is given.", "The electrons with a U may settle in several states, and this is the lowest that a search found in this cell. An order of f orbitals can distort a crystal far more here than it really does."]}, "run_times": {"this_property": ["r²SCAN+U single point with electric field gradients (12 atoms, 192 k-points, spin-polarised): 28 s on 16 vCPUs (AMD EPYC).", "r²SCAN+U single point (12 atoms, 192 k-points, spin-polarised): 22 s on 16 vCPUs (AMD EPYC).", "Together these used 13 vCPU-minutes."]}}